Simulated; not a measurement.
{"formula": "Rb2Pt3PuS6", "space_group": "Fmmm", "property": "electric field gradients and quadrupole couplings", "method": {"name": "r²SCAN+rVV10", "program": "dft", "known_error": "In our tests on 74 crystals, none a known magnet or with a U, 83 quadrupole couplings lay typically 10% from the measured ones, but small ones can be far off, and in four salts with nearly degenerate d orbitals Fe's Mössbauer splittings were mostly 1.6 to 3 times too large."}, "notes": ["The gradients are for atoms at rest. Vzz is the tensor's principal value of largest size. A coupling is the size of eQVzz/h, for the isotope's tabulated quadrupole moment Q (Stone, IAEA, INDC(NDS)-0833, 2021). A site's number counts its element's sites in the structure's order.", "Spin–orbit coupling is left out, which can move the gradients at and beside Pt and Pu. In our tests it moved some heavy elements' by next to nothing, and Bi's in Bi₂Se₃ by over half.", "The gradients are those of the magnetic state, whose order, uneven filling of the orbitals or slight distortion can give a site a gradient or an asymmetry that the structure's symmetry forbids. Where it makes a site's atoms differ, the largest is given. An NQR line leaves out the hyperfine field of that order, which would split it.", "The remaining notes are on the crystal's structure and ground state.", "A partly filled 5f shell has several states in r²SCAN, and a calculation can end in one that is up to 0.1 eV per atom above the lowest, with another gap and another ranking of the magnetic orders.", "r²SCAN puts the filled 5f levels of plutonium too high and the empty ones too low, so the real gap may be much wider than r²SCAN's.", "The ground state leaves out spin–orbit coupling, which may narrow its gap.", "r²SCAN+rVV10 can choose the wrong magnetic order, or give one to a crystal that really has none."], "caution": "Some of these results are doubtful; see the notes after them.", "values": {"sites": {"Rb1": {"Vzz_1e21_V_per_m2": 0.56, "asymmetry": 0.57, "Vzz_axis": "along a", "isotope": "87Rb", "quadrupole_coupling_size_MHz": 1.81, "highest_NQR_line_MHz": 0.952}, "Rb2": {"Vzz_1e21_V_per_m2": 2.42, "asymmetry": 0.07, "Vzz_axis": "along b", "isotope": "87Rb", "quadrupole_coupling_size_MHz": 7.8, "highest_NQR_line_MHz": 3.9}, "Pt1": {"Vzz_1e21_V_per_m2": null}, "Pt2": {"Vzz_1e21_V_per_m2": null}, "Pu": {"Vzz_1e21_V_per_m2": null}, "S1": {"Vzz_1e21_V_per_m2": -11.5, "asymmetry": 0.21, "isotope": "33S", "quadrupole_coupling_size_MHz": 19.3, "highest_NQR_line_MHz": 9.73}, "S2": {"Vzz_1e21_V_per_m2": -12.1, "asymmetry": 0.17, "isotope": "33S", "quadrupole_coupling_size_MHz": 20.3, "highest_NQR_line_MHz": 10.2}}}, "structure": {"cell": {"a": 9.689, "b": 14.308, "c": 16.8}, "sites": [["Rb", "8f", 0.25, 0.25, 0.25], ["Rb", "8h", 0, 0.1948, 0], ["Pt", "8g", 0.3304, 0, 0], ["Pt", "16n", 0.1641, 0, 0.1595], ["Pu", "8i", 0, 0, 0.3315], ["S", "16m", 0, 0.112, 0.1984], ["S", "32p", 0.1916, 0.1131, 0.3999]], "relaxed_in": "r²SCAN+rVV10", "starting_structure": "a guess, made by putting other elements into another crystal's structure, and relaxing or resizing it with learned potentials"}, "ground_state": {"method": "r²SCAN+rVV10", "program": "dft", "energy_above_hull_meV_per_atom": 0, "magnetic_order": "antiferromagnetic"}, "notes_on_the_results": {"notes": ["In 10²¹ V/m², Vzz comes out as +10.2 (asymmetry 0.12) at Pt1 and +11.2 (asymmetry 0.02) at Pt2. That isn't given as a value, since it's what is left of large parts that cancel, on which our codes have disagreed.", "In 10²¹ V/m², Vzz comes out as −14.0 (asymmetry 0.10) at Pu. That isn't given as a value, since the f shell may be partly filled, and this calculation can't be relied on for which of its orbitals are filled.", "The remaining notes are on the crystal's structure and ground state.", "The ground state's moments on plutonium are the spins alone, without the orbital moments that spin–orbit coupling brings. The real moments on plutonium, and their order, may be quite different, or they may vanish."]}, "run_times": {"this_property": ["r²SCAN+rVV10 single point with electric field gradients (24 atoms, 72 k-points, spin-polarised): 3.3 min on 16 vCPUs (Intel Xeon)."]}}